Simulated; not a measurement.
{"material": "amorphous Al₀.₉Ta₀.₁O₁.₁₆N₀.₂₉ on monolayer WS₂", "family": "amorphous insulators on monolayer channels", "design": {"channel": "WS2", "host": "Al", "guest": "Ta", "share": 0.1, "nitrogen": 0.2}, "what": "one periodic stack of amorphous Al₀.₉Ta₀.₁O₁.₁₆N₀.₂₉ and monolayer WS₂, with two interfaces", "formula": "Al51Ta6W12H8N17O70S24", "method": "A stack is periodic, with one perfect trigonal prismatic sheet of 12 formula units between the two faces of a film of the insulator. The film was melted and quenched alone by the learned potential PET-MAD, with every mass set to 25 u, and four hydrogens on each face, which extra anions balance (two H₂O in an oxide). Restraints kept it within 21 Å, the anions apart, and each hydrogen on an anion near its face. That potential, with D3's dispersion, laid the sheet on the film and set the stack's height. Then r²SCAN+rVV10 relaxed its atoms for up to about eight steps at Γ, and r²SCAN at one other k-point lined up the sheet and the film's middle by the potentials at their atoms. The insulator's edges are medians over 6 cells of the glass alone, which PET-MAD quenched and r²SCAN relaxed. They are from PBE0 with 1/ε∞ of exact exchange, in one snapshot of PET-MAD's zero-point and 300 K vibrations. The sheet is cut from the 2H crystal, as r²SCAN+rVV10 relaxes that. Its edges are the free sheet's in HSE06, each moved as spin–orbit coupling moves r²SCAN's. The code is our DFT code, but for the crystal, the spin–orbit shifts and the glass's ε∞, which are VASP's.", "check_against_measurements": {"summary": "This method failed its check, against 20 barriers for holes by photoemission on MoS₂ and WS₂ of one or more layers. A change of insulator was 1.31 eV off (root mean square), where 0.5 was allowed and predicting no change gives 1.28. The values were 1.0 eV off, and the worst, one each of TiO₂ and ZnO, 2.5 eV. Three changes of channel on silica were 0.95 eV off, against 0.57. Six conduction edges by internal photoemission were from 0.4 eV too low to 1.4 eV too high. These figures are from before hydrogen was tethered to the anions in the melt. The channel's gap, which the barrier for electrons subtracts, is unchecked, as are the density, the permittivity and the bonds.", "properties": {}}, "caveats": ["The barriers rest on the dipoles of the film's faces, which the potential and the assumed amount of hydrogen set, and the standard errors leave that out. The potential feels no long-range field, and nothing keeps a film unpolarised. So a stack's barriers are for the film's middle, between faces whose own can differ by 2 eV. An insulator that is grown on a sheet may meet it quite differently, and its screening of the sheet's gap isn't included.", "A stack has a gap if r²SCAN gives it over 0.3 eV at its one k-point. The others are averaged in, and the mean is unsound if they are the majority.", "By our own rule, a cell is partly crystallised if its cations' strongest Bragg peak is over half a perfect crystal's. Glassy ones have 0.15 to 0.4 of it, and some lie between.", "The hybrid's gaps of these glasses can miss those of real films by about 2 eV either way. Silica's is 9.9 eV against a measured 8.9 (Afanas'ev and Stesmans, 2000).", "The quick quench leaves defects in some films, such as molecules of water, or silicon with under four anions."], "against_photoemission": "This very pair wasn't compared. In the check's Al₂O₃ on monolayer WS₂, the barrier for holes is 0.32 eV above one group's measured value. Nitrogen moves the valence edge, and this design may miss by another amount.", "this_stack": {"electron_barrier_ev": 1.659, "hole_barrier_ev": 2.102, "r2scan_gap_at_one_k_point_ev": 2.229}, "mean_of_all_stacks": {"electron_barrier_ev": 1.602, "hole_barrier_ev": 2.16, "percent_with_a_gap": 100.0}, "partly_crystallised": false, "strongest_bragg_peak_of_the_cations": 0.218, "closest_pair_across_without_hydrogen": {"atoms": "S–O", "angstrom": 2.95}, "hydrogens_on_no_anion": 0, "oxygens_with_two_or_more_hydrogens": 0, "quench_ps": 14.7, "structure_from_learned_potential": {"lattice_angstrom": [[10.97, 0.0, 0.0], [-5.485, 9.5, 0.0], [0.0, 0.0, 26.667]], "sites_fractional": [["W", 0.1501, 0.6522, 0.0544], ["S", 0.8158, 0.3191, 0.9954], ["S", 0.8168, 0.3187, 0.112], ["W", 0.3168, 0.9854, 0.0537], ["S", 0.9832, 0.6519, 0.9958], ["S", 0.9828, 0.6522, 0.1127], ["W", 0.15, 0.1524, 0.0533], ["S", 0.8172, 0.8187, 0.9951], ["S", 0.8161, 0.8182, 0.1122], ["W", 0.3171, 0.4855, 0.0536], ["S", 0.9825, 0.1514, 0.995], ["S", 0.9835, 0.1534, 0.1116], ["W", 0.4837, 0.8182, 0.0545], ["S", 0.1507, 0.4869, 0.9951], ["S", 0.15, 0.4852, 0.1124], ["W", 0.4832, 0.3181, 0.0536], ["S", 0.1494, 0.9846, 0.9952], ["S", 0.1502, 0.9862, 0.1119], ["W", 0.6499, 0.6516, 0.0536], ["S", 0.3171, 0.3187, 0.995], ["S", 0.3163, 0.3183, 0.1121], ["W", 0.8166, 0.9848, 0.0538], ["S", 0.4838, 0.653, 0.9952], ["S", 0.4839, 0.6514, 0.1122], ["W", 0.6492, 0.1515, 0.0538], ["S", 0.3184, 0.819, 0.9964], ["S", 0.3168, 0.8192, 0.1129], ["W", 0.8162, 0.4855, 0.0541], ["S", 0.4835, 0.1516, 0.9949], ["S", 0.4822, 0.1517, 0.1118], ["W", 0.9828, 0.8183, 0.0539], ["S", 0.6502, 0.4848, 0.9951], ["S", 0.6491, 0.4844, 0.1124], ["W", 0.9834, 0.3193, 0.0534], ["S", 0.6493, 0.9839, 0.9958], ["S", 0.6509, 0.9863, 0.1127], ["O", 0.7098, 0.0237, 0.3523], ["O", 0.0961, 0.4246, 0.4868], ["Al", 0.2285, 0.1912, 0.4205], ["Ta", 0.0069, 0.5672, 0.6137], ["Al", 0.8428, 0.1072, 0.5806], ["N", 0.9357, 0.4826, 0.6792], ["O", 0.1926, 0.1348, 0.4842], ["O", 0.6025, 0.2665, 0.2088], ["O", 0.3289, 0.9033, 0.3585], ["O", 0.2162, 0.006, 0.2687], ["O", 0.6281, 0.5576, 0.8218], ["Al", 0.1348, 0.1121, 0.5468], ["O", 0.4011, 0.3822, 0.7398], ["O", 0.9586, 0.7922, 0.2929], ["O", 0.1629, 0.3179, 0.404], ["Al", 0.5785, 0.5253, 0.7556], ["Al", 0.2306, 0.5641, 0.4532], ["N", 0.4791, 0.3265, 0.6157], ["Al", 0.0318, 0.4452, 0.7868], ["O", 0.1954, 0.8875, 0.4618], ["Al", 0.3432, 0.3757, 0.6104], ["O", 0.9174, 0.2514, 0.5399], ["O", 0.2103, 0.3022, 0.5621], ["O", 0.3546, 0.6867, 0.499], ["Al", 0.85, 0.2841, 0.6918], ["N", 0.1422, 0.5079, 0.6], ["O", 0.024, 0.4695, 0.8529], ["Al", 0.1036, 0.3803, 0.5498], ["N", 0.3751, 0.6176, 0.2376], ["Al", 0.2022, 0.5716, 0.2615], ["Al", 0.3015, 0.7853, 0.5359], ["O", 0.4381, 0.5669, 0.5958], ["O", 0.1943, 0.5031, 0.7596], ["O", 0.6054, 0.8413, 0.6371], ["O", 0.9527, 0.0116, 0.3105], ["Al", 0.5424, 0.3887, 0.3565], ["Al", 0.286, 0.1935, 0.7117], ["Al", 0.0072, 0.6684, 0.313], ["N", 0.2069, 0.2807, 0.6707], ["Al", 0.656, 0.9643, 0.8723], ["O", 0.8328, 0.4586, 0.5819], ["O", 0.1742, 0.6974, 0.8988], ["O", 0.2143, 0.8073, 0.7264], ["O", 0.167, 0.8293, 0.8321], ["N", 0.776, 0.7299, 0.5981], ["Al", 0.499, 0.9365, 0.7805], ["O", 0.891, 0.1478, 0.4342], ["Ta", 0.6305, 0.7351, 0.5703], ["Al", 0.8868, 0.2807, 0.4755], ["Al", 0.5087, 0.7061, 0.4647], ["N", 0.6206, 0.6608, 0.5008], ["O", 0.3866, 0.5712, 0.4244], ["Al", 0.017, 0.1299, 0.6582], ["Al", 0.5513, 0.9525, 0.6052], ["O", 0.7739, 0.1418, 0.8901], ["Ta", 0.6313, 0.3287, 0.5783], ["O", 0.4882, 0.8615, 0.7229], ["Al", 0.597, 0.1992, 0.2677], ["O", 0.0357, 0.4492, 0.2437], ["Al", 0.044, 0.9632, 0.2621], ["O", 0.3716, 0.3137, 0.3834], ["Al", 0.9121, 0.3621, 0.2885], ["Al", 0.0321, 0.6556, 0.8504], ["O", 0.7207, 0.4884, 0.7498], ["Al", 0.5958, 0.0082, 0.4996], ["O", 0.6814, 0.1942, 0.7173], ["N", 0.598, 0.3633, 0.5119], ["N", 0.1084, 0.6931, 0.5395], ["Al", 0.5886, 0.2684, 0.4523], ["O", 0.9763, 0.9967, 0.2095], ["Al", 0.4451, 0.6173, 0.2977], ["O", 0.9679, 0.569, 0.7856], ["O", 0.8603, 0.6306, 0.8616], ["O", 0.4176, 0.0341, 0.7905], ["O", 0.278, 0.0768, 0.5639], ["O", 0.9146, 0.2892, 0.7589], ["O", 0.4658, 0.7683, 0.3328], ["Al", 0.7507, 0.9851, 0.4117], ["O", 0.9581, 0.6995, 0.3777], ["Al", 0.7335, 0.1953, 0.7787], ["O", 0.3737, 0.8001, 0.5969], ["O", 0.0384, 0.9665, 0.659], ["O", 0.7637, 0.1996, 0.2725], ["Al", 0.9954, 0.2896, 0.3911], ["O", 0.2639, 0.5269, 0.3268], ["Al", 0.3292, 0.448, 0.3732], ["Al", 0.3035, 0.7047, 0.7381], ["Al", 0.324, 0.627, 0.6212], ["O", 0.9536, 0.7597, 0.717], ["O", 0.8646, 0.6143, 0.4729], ["Al", 0.3199, 0.8209, 0.8598], ["N", 0.1604, 0.035, 0.7529], ["Al", 0.2827, 0.713, 0.3525], ["O", 0.0659, 0.7663, 0.6292], ["Al", 0.2762, 0.4391, 0.7148], ["N", 0.1865, 0.7175, 0.2932], ["O", 0.8741, 0.8535, 0.8052], ["Ta", 0.9582, 0.9263, 0.7449], ["Al", 0.8575, 0.5071, 0.3944], ["Al", 0.5701, 0.9342, 0.3084], ["O", 0.6913, 0.1852, 0.4757], ["O", 0.914, 0.3869, 0.4183], ["Al", 0.5452, 0.7548, 0.6945], ["O", 0.3085, 0.0632, 0.6733], ["Al", 0.296, 0.9182, 0.2914], ["N", 0.1353, 0.0146, 0.3871], ["O", 0.5714, 0.2892, 0.3147], ["N", 0.354, 0.6157, 0.687], ["O", 0.4815, 0.0078, 0.2768], ["O", 0.0181, 0.8983, 0.5412], ["O", 0.7002, 0.934, 0.2667], ["Al", 0.2842, 0.9832, 0.4043], ["Al", 0.7526, 0.7303, 0.8481], ["O", 0.6924, 0.8267, 0.8788], ["O", 0.4183, 0.9604, 0.515], ["N", 0.5624, 0.1297, 0.5983], ["O", 0.8177, 0.8713, 0.4027], ["N", 0.412, 0.1334, 0.4391], ["O", 0.6677, 0.0271, 0.8062], ["Al", 0.8409, 0.0916, 0.3018], ["O", 0.5044, 0.5256, 0.3336], ["Ta", 0.9604, 0.8809, 0.3626], ["O", 0.598, 0.8947, 0.4499], ["Al", 0.1427, 0.8848, 0.6833], ["O", 0.9652, 0.2628, 0.3277], ["Al", 0.3222, 0.0597, 0.4982], ["Al", 0.9597, 0.8524, 0.606], ["O", 0.4804, 0.9122, 0.887], ["Al", 0.2414, 0.9344, 0.7783], ["N", 0.6677, 0.4367, 0.4118], ["Al", 0.8946, 0.5795, 0.7254], ["O", 0.36, 0.7623, 0.8028], ["O", 0.8877, 0.193, 0.6423], ["N", 0.6752, 0.959, 0.5533], ["O", 0.6279, 0.6842, 0.7279], ["O", 0.1852, 0.6412, 0.4068], ["O", 0.8945, 0.4866, 0.3263], ["Al", 0.3955, 0.1285, 0.6167], ["O", 0.9173, 0.0556, 0.7163], ["Al", 0.7532, 0.4917, 0.817], ["O", 0.7234, 0.3148, 0.8265], ["O", 0.9841, 0.0717, 0.5888], ["Ta", 0.031, 0.7666, 0.4979], ["Al", 0.6758, 0.5349, 0.4758], ["H", 0.4097, 0.6265, 0.2021], ["H", 0.696, 0.9334, 0.2307], ["H", 0.0347, 0.0245, 0.1802], ["H", 0.675, 0.2702, 0.1876], ["H", 0.8171, 0.1651, 0.9225], ["H", 0.7367, 0.2769, 0.8585], ["H", 0.0606, 0.4398, 0.8799], ["H", 0.1776, 0.6383, 0.9249]]}, "structure_after_r2scan": {"lattice_angstrom": [[10.97, 0.0, 0.0], [-5.485, 9.5, 0.0], [0.0, 0.0, 26.667]], "sites_fractional": [["W", 0.1484, 0.6511, 0.0537], ["S", 0.8143, 0.3184, 0.9946], ["S", 0.815, 0.3174, 0.1119], ["W", 0.3152, 0.9841, 0.053], ["S", 0.9814, 0.6508, 0.9948], ["S", 0.9815, 0.651, 0.1126], ["W", 0.1488, 0.151, 0.0527], ["S", 0.8156, 0.8174, 0.9942], ["S", 0.8141, 0.8166, 0.1121], ["W", 0.3153, 0.4839, 0.053], ["S", 0.9812, 0.1507, 0.9942], ["S", 0.9819, 0.152, 0.1112], ["W", 0.4817, 0.8171, 0.0537], ["S", 0.1486, 0.4848, 0.9943], ["S", 0.1488, 0.4839, 0.1121], ["W", 0.4816, 0.3168, 0.0529], ["S", 0.148, 0.9834, 0.9941], ["S", 0.1488, 0.9846, 0.1119], ["W", 0.6486, 0.6506, 0.0528], ["S", 0.3154, 0.3175, 0.994], ["S", 0.3152, 0.3172, 0.1119], ["W", 0.8147, 0.9834, 0.0532], ["S", 0.4818, 0.6514, 0.9941], ["S", 0.4822, 0.6498, 0.1117], ["W", 0.6475, 0.1502, 0.0532], ["S", 0.316, 0.8177, 0.9953], ["S", 0.315, 0.8179, 0.1126], ["W", 0.8146, 0.4845, 0.0535], ["S", 0.4817, 0.1501, 0.9938], ["S", 0.4803, 0.1498, 0.1116], ["W", 0.9814, 0.8174, 0.0534], ["S", 0.6487, 0.4839, 0.994], ["S", 0.6473, 0.4837, 0.1121], ["W", 0.9817, 0.3182, 0.053], ["S", 0.6472, 0.9825, 0.9949], ["S", 0.6487, 0.9842, 0.1125], ["O", 0.7099, 0.0225, 0.3521], ["O", 0.0955, 0.4244, 0.4866], ["Al", 0.2238, 0.1897, 0.4204], ["Ta", 0.0084, 0.5691, 0.6131], ["Al", 0.8429, 0.1074, 0.5809], ["N", 0.9375, 0.4859, 0.6791], ["O", 0.1926, 0.1349, 0.4842], ["O", 0.6019, 0.2703, 0.2105], ["O", 0.3262, 0.9016, 0.358], ["O", 0.2149, 0.0045, 0.2676], ["O", 0.6233, 0.5592, 0.8221], ["Al", 0.1357, 0.1123, 0.5469], ["O", 0.4069, 0.3828, 0.739], ["O", 0.9581, 0.7915, 0.2929], ["O", 0.1608, 0.3168, 0.4034], ["Al", 0.5834, 0.527, 0.7548], ["Al", 0.2304, 0.5636, 0.4531], ["N", 0.4808, 0.3274, 0.6161], ["Al", 0.0394, 0.4449, 0.7886], ["O", 0.1963, 0.8875, 0.4624], ["Al", 0.3445, 0.3759, 0.6103], ["O", 0.9183, 0.25, 0.5396], ["O", 0.2112, 0.3024, 0.5622], ["O", 0.3535, 0.6862, 0.4991], ["Al", 0.8512, 0.2882, 0.6918], ["N", 0.1422, 0.5086, 0.5996], ["O", 0.0112, 0.4573, 0.8538], ["Al", 0.1036, 0.3796, 0.5495], ["N", 0.3769, 0.6181, 0.238], ["Al", 0.2027, 0.5702, 0.2612], ["Al", 0.301, 0.7853, 0.536], ["O", 0.4375, 0.5668, 0.5959], ["O", 0.2022, 0.5006, 0.7619], ["O", 0.6067, 0.8429, 0.6369], ["O", 0.9514, 0.0093, 0.3129], ["Al", 0.5399, 0.3853, 0.3572], ["Al", 0.2898, 0.195, 0.7113], ["Al", 0.0069, 0.6673, 0.3124], ["N", 0.2098, 0.2825, 0.6707], ["Al", 0.6577, 0.968, 0.8718], ["O", 0.8359, 0.4574, 0.5809], ["O", 0.1752, 0.689, 0.8959], ["O", 0.2194, 0.812, 0.7268], ["O", 0.1712, 0.8369, 0.834], ["N", 0.7749, 0.7261, 0.5978], ["Al", 0.5008, 0.9406, 0.78], ["O", 0.8909, 0.1474, 0.4338], ["Ta", 0.6313, 0.736, 0.5705], ["Al", 0.888, 0.2813, 0.4754], ["Al", 0.5075, 0.7063, 0.4647], ["N", 0.6195, 0.6622, 0.5014], ["O", 0.3861, 0.5696, 0.4248], ["Al", 0.0185, 0.1342, 0.6584], ["Al", 0.5513, 0.9524, 0.6045], ["O", 0.7798, 0.1431, 0.891], ["Ta", 0.6326, 0.3298, 0.5784], ["O", 0.4921, 0.8619, 0.7236], ["Al", 0.5956, 0.1967, 0.2684], ["O", 0.0374, 0.4462, 0.2429], ["Al", 0.0426, 0.9643, 0.2634], ["O", 0.37, 0.3114, 0.3845], ["Al", 0.9118, 0.3596, 0.2872], ["Al", 0.0353, 0.6575, 0.8485], ["O", 0.7308, 0.4945, 0.7532], ["Al", 0.5957, 0.0093, 0.4991], ["O", 0.6825, 0.1991, 0.7175], ["N", 0.5971, 0.3633, 0.5123], ["N", 0.1078, 0.6948, 0.5403], ["Al", 0.5894, 0.2685, 0.4527], ["O", 0.9715, 0.0088, 0.2141], ["Al", 0.4452, 0.6168, 0.2983], ["O", 0.9948, 0.5813, 0.7844], ["O", 0.8617, 0.6321, 0.8595], ["O", 0.4211, 0.0397, 0.7893], ["O", 0.2796, 0.0781, 0.5638], ["O", 0.9151, 0.2944, 0.7592], ["O", 0.4655, 0.7676, 0.3337], ["Al", 0.7506, 0.9838, 0.4116], ["O", 0.9575, 0.6957, 0.3776], ["Al", 0.7344, 0.2006, 0.7789], ["O", 0.3737, 0.8002, 0.5972], ["O", 0.0335, 0.9646, 0.6606], ["O", 0.7624, 0.1972, 0.2718], ["Al", 0.9937, 0.2889, 0.3902], ["O", 0.2641, 0.5265, 0.3267], ["Al", 0.3289, 0.4467, 0.3734], ["Al", 0.3059, 0.7062, 0.7387], ["Al", 0.3241, 0.6272, 0.6213], ["O", 0.9594, 0.7621, 0.7182], ["O", 0.8624, 0.6188, 0.4757], ["Al", 0.3216, 0.8228, 0.8604], ["N", 0.1631, 0.0377, 0.7526], ["Al", 0.2818, 0.7118, 0.3523], ["O", 0.0664, 0.7678, 0.6298], ["Al", 0.2802, 0.4402, 0.7152], ["N", 0.1861, 0.716, 0.2926], ["O", 0.8744, 0.8546, 0.8035], ["Ta", 0.9615, 0.931, 0.7436], ["Al", 0.8544, 0.5019, 0.3922], ["Al", 0.5696, 0.9326, 0.3085], ["O", 0.6933, 0.187, 0.4764], ["O", 0.9131, 0.3858, 0.4174], ["Al", 0.5464, 0.7554, 0.6942], ["O", 0.3066, 0.0634, 0.6722], ["Al", 0.2949, 0.9171, 0.291], ["N", 0.134, 0.0121, 0.3877], ["O", 0.5677, 0.2816, 0.3168], ["N", 0.3542, 0.6168, 0.6872], ["O", 0.4807, 0.0055, 0.2764], ["O", 0.0193, 0.9007, 0.5426], ["O", 0.6992, 0.9304, 0.2671], ["Al", 0.2843, 0.982, 0.4045], ["Al", 0.753, 0.734, 0.8465], ["O", 0.6944, 0.8305, 0.8779], ["O", 0.4188, 0.9599, 0.5156], ["N", 0.5645, 0.1309, 0.5978], ["O", 0.8162, 0.8683, 0.404], ["N", 0.4143, 0.1311, 0.4392], ["O", 0.669, 0.0321, 0.8062], ["Al", 0.8408, 0.0887, 0.3012], ["O", 0.503, 0.5228, 0.334], ["Ta", 0.9587, 0.8777, 0.3637], ["O", 0.5971, 0.8949, 0.4497], ["Al", 0.1436, 0.8849, 0.6837], ["O", 0.9642, 0.2609, 0.3268], ["Al", 0.3242, 0.0604, 0.4984], ["Al", 0.9587, 0.852, 0.6069], ["O", 0.4828, 0.9177, 0.8869], ["Al", 0.2442, 0.9381, 0.7792], ["N", 0.6679, 0.437, 0.4123], ["Al", 0.9053, 0.5837, 0.728], ["O", 0.3615, 0.7668, 0.803], ["O", 0.8878, 0.1951, 0.6425], ["N", 0.6757, 0.9591, 0.553], ["O", 0.6313, 0.684, 0.726], ["O", 0.1853, 0.6404, 0.4067], ["O", 0.8923, 0.4846, 0.3245], ["Al", 0.3976, 0.1292, 0.6163], ["O", 0.9218, 0.0631, 0.717], ["Al", 0.7422, 0.4888, 0.8204], ["O", 0.7185, 0.3149, 0.828], ["O", 0.9856, 0.0734, 0.5897], ["Ta", 0.031, 0.7699, 0.4984], ["Al", 0.6751, 0.5352, 0.4765], ["H", 0.4137, 0.6293, 0.2028], ["H", 0.6969, 0.928, 0.231], ["H", 0.0278, 0.0584, 0.1856], ["H", 0.6754, 0.2763, 0.1893], ["H", 0.8336, 0.16, 0.9211], ["H", 0.7345, 0.2782, 0.8597], ["H", 0.0166, 0.4056, 0.882], ["H", 0.1772, 0.6189, 0.9171]]}, "definitions": "The barrier for holes is the channel's valence edge less the insulator's, and that for electrons is the insulator's conduction edge less the channel's. By our own rule, the glass's valence edge passes over one filled level for every 20 anions, which in oxides usually puts it 0.2 to 0.7 eV under the highest, and with nitrogen can put it further. Its conduction edge passes over up to as many empty levels that are spread over fewer than ten atoms.", "run_times": ["r²SCAN and HSE06 on the channel in our DFT code, 2 runs (3 to 12 atoms): 22 to 28 s each on 16 vCPUs (AMD EPYC, Intel Xeon).", "melt, quench and vibrations of the glass with PET-MAD, 6 runs (123 atoms): 2,243 to 3,190 s each on 4 vCPUs (AMD EPYC).", "r²SCAN relaxation of the glass in our DFT code, 6 runs (123 atoms): 158 to 555 s each on 16 vCPUs (AMD EPYC).", "levels of the glass in our DFT code, once with HSE06 and twice with dielectric-dependent PBE0, 6 runs (123 atoms): 142 to 450 s each on 16 vCPUs (AMD EPYC, Intel Xeon).", "melt and quench of the film with PET-MAD, 16 runs (152 atoms): 901 to 2,633 s each on 4 vCPUs (AMD EPYC, Intel Xeon).", "relaxation of the sheet on the film with PET-MAD and D3, 16 runs (188 atoms): 543 to 1,011 s each on 4 vCPUs (AMD EPYC).", "r²SCAN+rVV10 relaxation of the stack in our DFT code, 16 runs (188 atoms): 51 to 199 s each on 16 vCPUs (AMD EPYC, Intel Xeon)."]}